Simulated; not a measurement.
{"formula": "Sc3Ni6Zn2", "space_group": "Im-3m", "property": "electric field gradients and quadrupole couplings", "method": {"name": "r²SCAN", "program": "our DFT code", "known_error": "In our tests on 74 crystals, 83 quadrupole couplings of various elements lay typically 10% from the measured ones, and within 25% four times in five, though small ones can be far off."}, "notes": ["The gradients are for atoms at rest. Vzz is the tensor's principal value of largest size. A coupling is the size of eQVzz/h, for the isotope's tabulated quadrupole moment Q (Stone, IAEA, INDC(NDS)-0833, 2021).", "The gradient at Ni is less sure than the known error says. In our repeats of gradients over 0.3 × 10²¹ V/m² that passed our other checks, our DFT code's and VASP's sizes differed by over a quarter at 17 of 48 sites of Ni and 12 of 44 of Ir, against 4% of all others."], "caution": "Some of these results are doubtful; see the notes after them.", "values": {"sites": {"Sc": {"Vzz_1e21_V_per_m2": 1.24, "asymmetry": 0.0, "Vzz_axis": "along ⟨100⟩", "isotope": "45Sc", "quadrupole_coupling_size_MHz": 6.58, "highest_NQR_line_MHz": 1.41}, "Ni": {"Vzz_1e21_V_per_m2": -3.86, "asymmetry": 0.74, "isotope": "61Ni", "quadrupole_coupling_size_MHz": 15.1, "highest_NQR_line_MHz": 8.22}, "Zn": {"Vzz_1e21_V_per_m2": 6.78, "asymmetry": 0.0, "isotope": "67Zn", "quadrupole_coupling_size_MHz": 20.0, "highest_NQR_line_MHz": 6.0}}}, "structure": {"cell": {"a": 8.54}, "sites": [["Sc", "12e", 0.2945, 0, 0], ["Ni", "24h", 0, 0.3432, 0.3432], ["Zn", "8c", 0.25, 0.25, 0.25]], "relaxed_in": "r²SCAN", "starting_structure": "a calculated one from the Alexandria database"}, "ground_state": {"method": "r²SCAN", "program": "our DFT code", "energy_above_hull_meV_per_atom": 0, "magnetic_order": "none"}, "notes_on_the_results": {"notes": ["Among the atoms of Sc, Vzz lies along 3 different directions.", "At Ni and Zn, a coarser mesh of k-points may change the gradient by up to a quarter, or by 0.04 × 10²¹ V/m² where it is small."]}, "run_times": {"this_property": ["Our DFT code, r²SCAN single point with electric field gradients (22 atoms, 9×9×9 k-mesh): 27 s on 16 vCPUs (Intel Xeon).", "Our DFT code, r²SCAN single point with electric field gradients (22 atoms, 7×7×7 k-mesh): 33 s on 4 vCPUs (Intel Xeon).", "Together these used 9.4 vCPU-minutes."]}}